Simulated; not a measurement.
{"material": "amorphous Al₆₄La₁₈Y₁₈ oxide", "nominal_atomic_percent": {"Al": 25.6, "La": 7.2, "O": 60.0, "Y": 7.2}, "how_its_cells_were_made": "The learned potential PET-MAD-S 1.6 cooled 6 melts of about 100 atoms (starting temperature 3300 to 4100 K) at 73 to 91 K/ps, with its pressure corrected to DFT's, to 45% of their starting temperature, and then to 300 K in a few ps. VASP, in r²SCAN+rVV10 without spin, then relaxed each glass's atoms and volume at 0 K. Springs kept the hot anions from pairing. So fast a quench leaves more disorder than a real glass has, and the composition may really crystallise or unmix.", "cells": 6, "density": {"method": "The volume that VASP's r²SCAN+rVV10 gave after the learned potential's quench.", "known_error": "It was 4% from the measured density (root mean square) in 45 oxide glasses and dense films.", "g_per_cm3": 4.27}, "thermal_conductivity": {"method": "Calculated by the harmonic theory of Allen and Feldman, in r²SCAN+rVV10 without spin, by our plane-wave PAW DFT code. That relaxed each cell's atoms again at its volume, to 0.003 eV/Å, and found its force constants by perturbation theory, at 500 eV and Γ. They were interpolated to 4×4×4 wavevectors, with the long-ranged forces of the Born charges. A mode's diffusivity sums its couplings to the others by the heat flux, and we gave that sum's delta function a Gaussian's standard deviation of 1.3 meV, which is four spacings of the lower half of the modes. The modes have Bose–Einstein statistics, and the structure is frozen at every temperature. Anharmonicity, the long free paths of sound waves, any electrons' heat and a film's interfaces are left out.", "known_error": "It usually reads low, and it failed its check on films. For about 55 bulk oxide glasses at room temperature, it gave a median 0.8 of the measured value, and 0.65 to 1.1 for eight in ten. About a quarter of those were measured as diffusivities, which we multiplied by our own heat capacities. For 19 oxide and nitride films the median was 0.8 too, but that range was 0.5 to 1.6, and it predicted the changes between one laboratory's films no better than assuming none. In–Zn and In–Ga–Zn oxides read 0.45 to 0.75, and no oxide of Hf or Zr could be checked. Other temperatures are nearly unchecked, and the cold values can be much lower still, as Si₃N₄'s was at 100 K.", "numerical_tests": "In tests on three to fourteen oxide cells each, other k-points, a higher cutoff or HSE06 moved the value at 300 K by under 2%. Twice the atoms moved Al₂O₃'s by 2%, and SiO₂'s by −1 ± 8%. VASP's force constants, with our own sum, agreed within 3% in two cells.", "at_300_k_w_per_m_k": 0.924, "its_standard_error_over_the_cells": 0.02, "by_cell_at_300_k_w_per_m_k": {"1": 0.981, "2": 0.878, "3": 0.906, "4": 0.896, "5": 0.936, "6": 0.947}, "thermal_diffusivity_at_300_k_mm2_per_s": 0.403, "by_temperature_w_per_m_k": {"100 K": 0.419, "150 K": 0.608, "200 K": 0.748, "250 K": 0.85, "300 K": 0.924, "400 K": 1.02, "500 K": 1.07, "600 K": 1.1}}, "minimum_thermal_conductivity": {"method": "Cahill and Pohl's formula, for comparison, with the speeds of sound from Voigt's averages of VASP's r²SCAN+rVV10 elastic constants. For those a learned potential proposed how the ions follow a strain.", "known_error": "For about 75 oxides and nitrides, the value at 300 K was a median 1.0 times the measured one, and 0.7 to 1.6 for eight in ten. Such cells' Young's moduli average about a fifth under the measured ones, so the speeds are probably a tenth low.", "longitudinal_and_transverse_speeds_km_per_s": [6.22, 3.3], "at_300_k_w_per_m_k": 1.1, "at_high_temperature_w_per_m_k": 1.3}, "thermodynamics": {"method": "Our harmonic sums over the same r²SCAN+rVV10 modes of our DFT code, at constant volume.", "known_error": "They weren't checked against measurements. They leave out anharmonicity, expansion, the glass transition and the configurational entropy.", "heat_capacity_j_per_g_k": {"100 K": 0.2, "150 K": 0.313, "200 K": 0.407, "250 K": 0.48, "300 K": 0.537, "400 K": 0.612, "500 K": 0.657, "600 K": 0.684}, "vibrational_entropy_at_300_k_j_per_k_and_mole_of_atoms": 17.2, "zero_point_energy_mev_per_atom": 78.0}, "vibrations": {"method": "Our sums over the same harmonic r²SCAN+rVV10 modes and Allen–Feldman diffusivities of our DFT code, with the cells pooled. A participation ratio is 1 where all atoms share a mode's energy equally.", "known_error": "They weren't checked against measurements. In four cells of various glasses, VASP's wavenumbers agreed within about 5 cm⁻¹ (root mean square). So small a cell describes the lowest band poorly, and overstates a localised mode's participation ratio.", "columns": ["per cent of the modes", "their mean diffusivity in mm²/s", "per cent of the conductivity at 300 K", "their mean participation ratio at Γ", "per cent of the infrared intensity at Γ, by the Born charges of every cell"], "by_wavenumber_per_cm": {"0 to 100": [6.6, 0.642, 14.7, 0.16, 1.2], "100 to 200": [15.6, 0.482, 25.2, 0.34, 5.6], "200 to 300": [15.4, 0.415, 20.0, 0.46, 9.9], "300 to 400": [14.7, 0.381, 15.6, 0.45, 13.1], "400 to 500": [12.4, 0.364, 11.0, 0.4, 14.5], "500 to 600": [9.6, 0.298, 5.9, 0.33, 12.4], "600 to 700": [8.6, 0.247, 3.5, 0.27, 15.2], "700 to 800": [8.7, 0.216, 2.5, 0.21, 16.2], "800 to 900": [6.4, 0.207, 1.4, 0.15, 9.2], "900 to 1000": [1.7, 0.129, 0.2, 0.06, 2.4], "1000 to 1100": [0.2, 0.023, 0.0, 0.02, 0.3]}}, "dielectric_response": {"method": "Perturbation theory in r²SCAN+rVV10 by our DFT code, on a shifted 2×2×2 mesh, with the ions' part from the harmonic modes at Γ. One soft mode can dominate that part in a cell, so these are medians over every cell.", "known_error": "These weren't themselves checked against measurements. In 356 oxide cells both constants were a median 2% above those of a method in VASP, whose static constant erred by about 25% against measured oxides. That one was 1.6 to 1.8 times too high for five of nine films with much La or Zr, and only 0.4 to 0.6 of the four highest measured constants, those of Nb₂O₅, SrTa₂O₆, LaLuO₃ and a bismuth borate.", "electronic_dielectric_constant": 3.29, "static_dielectric_constant": 13.4, "mean_born_charges_e": {"Al": 2.71, "La": 3.96, "O": -2.07, "Y": 3.65}}, "run_times": ["r²SCAN+rVV10 relaxation, perturbation theory with a field and Allen–Feldman sums in our DFT code, 6 runs (100 atoms): 408 to 536 s each on 16 vCPUs (AMD EPYC)."]}